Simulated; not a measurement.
{"formula": "UMoC2", "space_group": "Pnma", "property": "electric field gradients and quadrupole couplings", "method": {"name": "r²SCAN", "program": "dft", "known_error": "In our tests on 74 crystals, none a known magnet or with a U, 83 quadrupole couplings lay typically 10% from the measured ones, but small ones can be far off, and in four salts with nearly degenerate d orbitals Fe's Mössbauer splittings were mostly 1.6 to 3 times too large."}, "notes": ["The gradients are for atoms at rest. Vzz is the tensor's principal value of largest size. A coupling is the size of eQVzz/h, for the isotope's tabulated quadrupole moment Q (Stone, IAEA, INDC(NDS)-0833, 2021). A site's number counts its element's sites in the structure's order.", "Spin–orbit coupling is left out, which can move the gradients at and beside U. In our tests it moved some heavy elements' by next to nothing, and Bi's in Bi₂Se₃ by over half.", "The remaining notes are on the crystal's structure and ground state.", "A partly filled 5f shell has several states in r²SCAN, and a calculation can end in one that is up to 0.1 eV per atom above the lowest, with another gap and another ranking of the magnetic orders. In our tests, r²SCAN's volumes for metals with moments on uranium ran from 4% too small to 7% too large. In our tests against measurement, r²SCAN bound uranium's carbides too weakly, by 0.05 to 0.3 eV per atom, and most where they have least carbon.", "DFT can miss strong correlation in the 5f bands of uranium, so the real states at the Fermi level may be quite different.", "r²SCAN can give a metal moments that are too large, or that the real one lacks, and can choose the wrong order."], "caution": "Some of these results are doubtful; see the notes after them.", "values": {"sites": {"U": {"Vzz_1e21_V_per_m2": null}, "Mo": {"Vzz_1e21_V_per_m2": 7.45, "asymmetry": 0.63, "Vzz_axis": "along b", "isotope": "95Mo", "quadrupole_coupling_size_MHz": 3.96, "highest_NQR_line_MHz": 1.11}, "C1": {"Vzz_1e21_V_per_m2": 0.16, "asymmetry": 0.32}, "C2": {"Vzz_1e21_V_per_m2": 0.27, "asymmetry": 0.9}}}, "structure": {"cell": {"a": 5.689, "b": 3.248, "c": 10.977}, "sites": [["U", "4c", 0.0791, 0.25, 0.1421], ["Mo", "4c", 0.4217, 0.25, 0.8986], ["C", "4c", 0.1656, 0.25, 0.7549], ["C", "4c", 0.2474, 0.25, 0.4915]], "relaxed_in": "r²SCAN", "starting_structure": "a measured one from the Crystallography Open Database"}, "ground_state": {"method": "r²SCAN", "program": "dft", "energy_above_hull_meV_per_atom": 0, "magnetic_order": "antiferromagnetic"}, "notes_on_the_results": {"notes": ["In 10²¹ V/m², Vzz comes out as −3.78 (asymmetry 0.80) at U. That isn't given as a value, since the f shell may be partly filled, and this calculation can't be relied on for which of its orbitals are filled.", "By Löwdin's projections, Mo's d orbitals hold 4.88 electrons, and dxy + dx²−y² − (dxz + dyz)/2 − dz² is −0.06, with z along the axis of Vzz. These counts move charge from anions to cations, so they compare only between sites with like neighbours, and to about 0.03 electron. A positive imbalance makes Vzz more positive, but uneven p orbitals, which aren't counted, often outweigh it.", "At C1 and C2, a coarser mesh of k-points may change the gradient by up to a quarter, or by 0.04 × 10²¹ V/m² where it is small.", "The gradients are those of the magnetic state, whose order, uneven filling of the orbitals or slight distortion can give a site a gradient or an asymmetry that the structure's symmetry forbids. Where it makes a site's atoms differ, the largest is given. Vzz runs from −3.78 to +3.14 at U, from +0.11 to +0.16 at C1 and from +0.25 to +0.27 at C2. An NQR line leaves out the hyperfine field of that order, which would split it.", "Where the asymmetry is near 1, Vzz's sign and axis say little.", "The remaining notes are on the crystal's structure and ground state.", "The ground state's moments on uranium are the spins alone, without the orbital moments that spin–orbit coupling brings. The real moments on uranium, and their order, may be quite different, and in many such metals they vanish.", "Spin–orbit coupling takes the ground state's density of states at the Fermi level from 0.61 to 0.76 per eV per atom."]}, "run_times": {"this_property": ["r²SCAN single point with electric field gradients, 2 runs (32 atoms, spin-polarised): 94 s (140 k-points) and 3.4 min (264 k-points) on 16 vCPUs (AMD EPYC).", "r²SCAN single point (32 atoms, 256 k-points, spin-polarised): 3.5 min on 16 vCPUs (AMD EPYC).", "Together these used 2.3 vCPU-hours."]}}